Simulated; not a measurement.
{"formula": "CaNi4C", "space_group": "P6/mmm", "property": "orbital make-up of the electronic states", "method": {"name": "r²SCAN, with Löwdin's projections of the states", "program": "our DFT code", "known_error": "In our tests on 61 crystals, our DFT code and VASP agreed within 0.05 eV on a centre and 1 point on a share nine times in ten, but another choice of orbitals often changes a share by 10 to 60% of itself, and typically moves a centre by 0.1 eV, or by 0.3 for an early metal's d and 0.7 for a metal's p."}, "notes": ["Our DFT code projects the states on free atoms' orbitals, made orthogonal by Löwdin's method, and our own script averages over energy, so counts and shares are approximate.", "A shell's centre is the mean energy of the middle 80% of its filled states, over all its element's atoms, and its marks are the means around their 10% and 90% points. Its count includes its share of the bonds, so a formally empty shell has one too.", "Energies are from the Fermi level, and states are counted down to −12 eV, or −17 for C 2p. A shell may have gaps between its marks, so its centre is a mean and needn't be a level. Weight in a distant band can pull a mark far out, and the centre too.", "Densities of states are of both spins, and are converged to about 5%, except beside narrow peaks and in dips. Those at the Fermi level are averaged over about 0.1 eV, so beside a steep edge they take in its tail.", "The rest of the states lies in shells that aren't named, such as most elements' outer s, or in no orbital, as between the atoms. Most metals' empty p shells aren't projected on, so their neighbours' counts and shares take in part of that weight.", "The empty d shell of Ca is projected on for the shares, and not for the counts.", "The d shell of Ca is wide enough to take in part of the neighbours' states, so its weight at the Fermi level can be too high."], "caution": "The crystal's structure or ground state is in some doubt; see the notes after the results.", "structure": {"cell": {"a": 5.014, "c": 6.62}, "sites": [["Ca", "1a", 0, 0, 0], ["Ca", "1b", 0, 0, 0.5], ["Ni", "2c", "1/3", "2/3", 0], ["Ni", "6i", 0.5, 0, 0.3053], ["C", "2d", "1/3", "2/3", 0.5]], "relaxed_in": "r²SCAN", "starting_structure": "a calculated one, made by putting other elements into a structure from the Materials Project or the Crystallography Open Database and relaxing it with the learned potential PET-OMat"}, "values": {"filled_shells": {"Ni 3d": {"electrons_per_atom": 8.8, "centre_eV": -2.06, "lower_mark_eV": -4.0, "upper_mark_eV": -0.6}, "C 2p": {"electrons_per_atom": 3.6, "centre_eV": -5.64, "lower_mark_eV": -7.1, "upper_mark_eV": -2.0}}, "states_at_the_fermi_level_per_eV_per_atom": 0.6, "mean_states_per_eV_per_atom_in_ranges_from_the_fermi_level": {"−1.5 to 0 eV": 1.36, "−0.3 to 0 eV": 0.84, "0 to 0.3 eV": 0.7, "0 to 1.5 eV": 0.4}, "shares_at_the_fermi_level_percent": {"Ni 3d": 75, "C 2p": 10, "Ca 3d": 4, "the rest": 11}, "states_at_the_fermi_level_per_eV_per_atom_of_its_element": {"Ca 3d": 0.14, "Ni 3d": 0.68, "C 2p": 0.35}}, "ground_state": {"method": "r²SCAN", "program": "our DFT code", "energy_above_hull_meV_per_atom": 20, "magnetic_order": "antiferromagnetic"}, "notes_on_the_results": {"notes": ["Within 1.5 eV of the Fermi level the density of states, per eV and atom and averaged over about 0.1 eV, is highest (2.57) at the lower end of that range. Within 1.5 eV of the Fermi level it is lowest (0.11) at +0.75 eV.", "The remaining notes are on the crystal's structure and ground state.", "Only some starts reach its moments, and DFT often gives such a metal moments that the real one lacks, so this one's may not be real."]}, "run_times": {"this_property": ["Our DFT code, r²SCAN single point with density of states, 2 runs (24 atoms, 192 k-points, 1,125-point k-mesh for the density of states, spin-polarised): 51 to 57 s each on 16 vCPUs (AMD EPYC).", "Of these, the runs added for the analysis of the shells (methods run: r²SCAN) used 15 vCPU-minutes.", "Of these, the runs added for the analysis of the Fermi level (methods run: r²SCAN) used 14 vCPU-minutes.", "A calculation may also rest on runs that weren't added for it."]}}